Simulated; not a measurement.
{"formula": "Sc2Co3Al", "space_group": "P6_3/mmc", "property": "Bader charges", "method": {"name": "r²SCAN, with Bader's analysis of the density", "program": "our DFT code", "known_error": "In our tests on over 100 crystals, our DFT code's and VASP's mean charges of an element differed by 0.01 e in the median, and by about 0.3 e at most, in perchlorates, where our DFT code's match a calculation with all the electrons."}, "notes": ["A Bader charge is not an oxidation state: in a salt it's usually smaller, and in an alloy it also counts how the atoms share the space.", "Our own script averages the atoms' charges, and gives any maximum of the density on a bond between two like atoms of a non-metal or metalloid to those atoms.", "Electrons between the atoms, as in an electride, count as an atom's unless the density has a maximum there.", "The remaining notes are on the crystal's structure and ground state.", "r²SCAN can give a metal moments that are too large, or that the real one lacks, and can choose the wrong order."], "values": {"mean_charges_e": {"Sc": 1.47, "Co": -1.18, "Al": 0.6}, "mean_basin_volumes_Å3": {"Sc": 11.1, "Co": 17.9, "Al": 12.2}}, "structure": {"cell": {"a": 4.972, "c": 8.207}, "sites": [["Sc", "4f", "1/3", "2/3", 0.0685], ["Co", "6h", 0.8271, 0.6542, 0.25], ["Al", "2a", 0, 0, 0]], "relaxed_in": "r²SCAN", "starting_structure": "a calculated one from the Alexandria database"}, "ground_state": {"method": "r²SCAN", "program": "our DFT code", "energy_above_hull_meV_per_atom": 0, "magnetic_order": "ferromagnetic"}, "run_times": {"this_property": ["Our DFT code, r²SCAN single point with Bader charges (12 atoms, 600 k-points, spin-polarised): 21 s on 16 vCPUs (AMD EPYC)."]}}